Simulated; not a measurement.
{"formula": "LuCrO4", "space_group": "I4_122", "property": "lattice thermal conductivity", "of": {"temperature_K": 300}, "method": {"name": "the phonons' Boltzmann equation with three-phonon, four-phonon and isotope scattering but none by spins, and wave-like tunnelling between branches, on forces from r²SCAN+U", "program": "The DFT code, phono3py 4.13 and FourPhonon 1.3, with our own scripts for the force constants", "known_error": "Our test against measurement left out runs that failed such a check."}, "notes": ["The forces are those of the ferromagnetic state that was calculated, at 0 K. Heat that the spins carry is left out, and so is their scattering of phonons. That scattering would lower the lattice's part, above all where the spins are disordered. In our test at 300 K, MnF₂, MnO and MnTe, and NiO and Fe₂O₃ with a U, came out at 0.7 to 1.4 times their measured conductivities, but Cr₂O₃ at 3.4 times.", "Wavevectors q are in the reciprocal axes of the conventional cell.", "The remaining notes are on the crystal's structure and ground state.", "r²SCAN+U can choose the wrong magnetic order, or give one to a crystal that really has none.", "With a U, an order of the d orbitals can distort a crystal far more than it really does."], "caution": "Some of these results are doubtful; see the notes after them.", "values": {"conductivity_W_per_m_K": null}, "structure": {"cell": {"a": 7.002, "c": 6.172}, "sites": [["Lu", "4a", 0, 0, 0], ["Cr", "4b", 0, 0, 0.5], ["O", "16g", 0.0044, 0.6856, 0.9259]], "relaxed_in": "r²SCAN+U (U = 1 eV on Cr)", "starting_structure": "a measured one from the Crystallography Open Database"}, "ground_state": {"method": "r²SCAN+U", "program": "dft", "energy_above_hull_meV_per_atom": 0, "magnetic_order": "ferromagnetic"}, "notes_on_the_results": {"notes": ["Those differ slightly, which adds to the error of any difference between the runs, and can by itself fail a check.", "The conductivity isn't settled, since the fitted force constants miss the harmonic forces by 7.0%, where the limit is 5%. That is a failure of the fit, which in a magnet or a metal can come of the electrons changing their state as the atoms move.", "The solution itself came to 5.20 W/(m K), as a mean over directions. That and the figures below may be far off, and count as no values. The force constants were fitted to the forces in 112 randomly displaced supercells, with Born charges found by perturbation theory with PBEsol+U, on the crystal as relaxed in that, with a U of 2.8 eV on Cr.", "By direction, the solution came to 4.59 W/(m K) in the plane of a and b, and 6.43 along c.", "The heat capacity is 2.50 MJ/(m³ K). In displacements as large as classical thermal motion's, the cubic forces are 16% of the harmonic ones. The strongest bonds set that figure, which says little of a loosely held atom. Over all the modes, most of which carry little heat, the phonons' widths are on average 2.8% of their frequencies. Four-phonon collisions make 6% of the scattering of those that carry the heat.", "Half of the heat is carried by phonons below 63 cm⁻¹, and nine tenths below 190, in a spectrum that reaches 948 and whose widest gap runs from 437 to 737. Half is carried by free paths of over 24 nm, in modes that hold 1.3% of the heat capacity. Half is carried by phonons that are faster than 2.7 km/s, and half by those that live longer than 8.1 ps. These medians follow whichever modes still carry the heat, so more scattering can raise them.", "By frequency, in steps of 50 cm⁻¹ from zero, the shares of the heat are 30, 46, 10, 4, 2, 1 and 2%, with 4% above 350. By branch, counted from the lowest at each wavevector, the first 6 carry 31, 25, 21, 1, 3 and 3%, and the other 30 together 16%.", "These are the 8 modes with the largest shares of the heat on this mesh of 686 wavevectors, each with its number of equivalent wavevectors, its frequency, speed and lifetime, and their joint share: branch 3 at q = (1/7, 0, 1/7), ×8, 63 cm⁻¹, 6.0 km/s, 12 ps, 4.4%; branch 3 at q = (1/7, 0, 0), ×4, 41 cm⁻¹, 5.8 km/s, 20 ps, 3.8%; branch 1 at q = (1/7, 0, 0), ×4, 14 cm⁻¹, 2.0 km/s, 150 ps, 3.3%; branch 3 at q = (1/7, 1/7, 1/7), ×8, 70 cm⁻¹, 5.5 km/s, 11 ps, 3.0%; branch 2 at q = (1/7, 0, 0), ×4, 20 cm⁻¹, 2.9 km/s, 60 ps, 2.8%; branch 1 at q = (1/7, 0, 1/7), ×8, 25 cm⁻¹, 2.5 km/s, 40 ps, 2.8%; branch 2 at q = (1/7, 0, 1/7), ×8, 38 cm⁻¹, 3.7 km/s, 16 ps, 2.4%; branch 3 at q = (1/7, 1/7, 0), ×4, 51 cm⁻¹, 5.0 km/s, 18 ps, 2.3%. The modes nearest Γ also stand for the longer waves that the mesh misses, so their shares, and those of the lowest frequencies, depend on the mesh.", "It would be 6% higher without four-phonon scattering, the same with one isotope of each element, and the same by relaxation times. Tunnelling between modes gives 8% of it, or 0.40 W/(m K), which is left out of the shares of the heat above. Our own correction for the longest sound waves, which phono3py's mesh samples poorly, gives 12% of the conductivity. In grains of 100 nm, whose walls scatter every phonon, it is 3.89 W/(m K), or 75% as much. That includes 0.40 W/(m K) of tunnelling, which was calculated again with the walls' scattering added to the modes' widths. Of the heat in those grains, tunnelling aside, half is carried below 73 cm⁻¹ and nine tenths below 242, and the lowest three branches carry 69%. With tunnelling, the conductivity within such a grain is 3.37 W/(m K) along a, 3.37 along b and 4.92 along c. Tunnelling isn't calculated again for the mean values without four-phonon scattering and with one isotope of each element, but is held at 0.40 W/(m K).", "By the fitted force constants, the lowest optical mode at Γ is 94 cm⁻¹, moving the atoms mostly perpendicular to c, with 95% of its kinetic energy on O; and the lowest mode of the waves that double the cell, at the zone-boundary point q = (0, 0, 1), is 54 cm⁻¹, moving the atoms mostly perpendicular to c, with 65% of its kinetic energy on Lu, 18% on Cr and 17% on O. A mode can be low because its atoms are heavy, so these shares needn't show which atom is held most loosely.", "A separate calculation of its harmonic spectrum, by frozen waves, found no imaginary mode at its own wavevectors.", "The remaining notes are on the crystal's structure and ground state.", "The crystal's structure is within 0.1 Å of space group I4_1/amd.", "The crystal's relaxation began in space group I4_1/amd with 12 atoms in the primitive cell, and didn't keep that symmetry.", "Learned potentials relaxed some other structures of this formula and put them higher, and DFT didn't calculate them, so one may still be lower.", "In our tests on oxides of tetravalent or pentavalent Cr, so narrow a gap in r²SCAN with a U was typically a quarter of HSE06's. So it may be several times too narrow, though the only one that we could set against measurement was too wide."]}, "run_times": {"this_property": ["Drawing of randomly displaced supercells: 2 s on 4 vCPUs (AMD EPYC).", "r²SCAN+U single point, 121 runs (spin-polarised): from 46 s (36 atoms, 45 k-points) to 12 min (60 atoms, 50 k-points) on 16 vCPUs, summing to 6.4 h.", "r²SCAN+U single point, with its SCF unconverged (60 atoms, 50 k-points, spin-polarised): 43 min on 16 vCPUs (AMD EPYC).", "r²SCAN+U single point (60 atoms, 50 k-points, spin-polarised): 50 min on 32 vCPUs (Intel Xeon).", "PBEsol+U single point, 5 runs (12 atoms, spin-polarised): from 7 s (32 k-points, light settings) to 22 s (256 k-points) on 4 vCPUs (AMD EPYC), summing to 59 s.", "PBEsol+U search for the lowest filling of the orbitals, 2 runs (12 atoms, 3×3×3 k-mesh, spin-polarised, light settings): 9 to 64 s each on 4 vCPUs (AMD EPYC).", "PBEsol+U relaxation (12 atoms, 5×5×5 k-mesh, spin-polarised, 7 steps): 33 s on 4 vCPUs (AMD EPYC).", "PBEsol+U relaxation (12 atoms, 256 k-points, spin-polarised, 2 steps): 11 s on 16 vCPUs (Intel Xeon).", "PBEsol+U single point with band energies (12 atoms, 256 k-points, bands at 96 k-points, spin-polarised): 14 s on 16 vCPUs (AMD EPYC).", "PBEsol+U single point with band energies, 2 runs (12 atoms, 256 k-points, spin-polarised): 23 s (bands at 10 k-points) and 29 s (bands at 39 k-points) on 4 vCPUs (AMD EPYC).", "PBEsol+U DFPT permittivity and Born charges with their ground state (12 atoms, 256 k-points, further k-points of its own for the field's response, spin-polarised): 46 s on 16 vCPUs (AMD EPYC).", "phono3py and FourPhonon, phonon Boltzmann transport with three-phonon scattering and randomly sampled four-phonon processes, after a fit of force constants to given forces (12 atoms, 686 three-phonon q-points): 3.4 min on 16 vCPUs (AMD EPYC).", "Together these used 142 vCPU-hours."]}}